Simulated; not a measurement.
{"formula": "Ce3O4Br", "space_group": "Cmcm", "property": "orbital make-up of the electronic states", "method": {"name": "r²SCAN+U (U = 1 eV on Ce), with Löwdin's projections of the states", "program": "dft", "known_error": "We haven't tested it with a U on an f shell, and without a U another choice of orbitals often changes a share by 10 to 60% of itself, and typically moves a centre by 0.1 eV, or by 0.3 for an early metal's d and 0.7 for a metal's p."}, "notes": ["The DFT code projects the states on free atoms' orbitals, made orthogonal by Löwdin's method, and our own script averages over energy, so counts and shares are approximate.", "A shell's centre is the mean energy of the middle 80% of its filled states, over all its element's atoms, and its marks are the means around their 10% and 90% points. Its count includes its share of the bonds, so a formally empty shell has one too.", "What a shell has below the lowest energy that is counted, as in the 2s bands of N, O and F, is left out, so its count can be short.", "Energies are from the valence-band top, and states are counted down to −12 eV. A shell may have gaps between its marks, so its centre is a mean and needn't be a level. Weight in a distant band can pull a mark far out, and the centre too.", "The U lowers the filled states of the shell that it acts on and raises the empty ones, so these figures depend on its size.", "The shares of the highest filled and the lowest empty state are means over any states that are degenerate with them. Those within 0.3 eV can differ, since a flatter band nearby can outweigh that state.", "The rest of the states lies in shells that aren't named, such as most elements' outer s, or in no orbital, as between the atoms. At the lowest empty state it is so large that the named shells are a poor description. Most metals' empty p shells aren't projected on, so their neighbours' counts and shares take in part of that weight.", "The d shell of Ce is wide enough to take in part of the neighbours' states, so its weight in the filled states can be too high.", "These states are calculated without spin–orbit coupling, which would split Br 4p and Ce 4f.", "The remaining notes are on the crystal's structure and ground state.", "In our tests on UO₂, CeO₂ and CeF₃, the gap in r²SCAN+U was about 1 to 3 eV too narrow (against the measured gaps in Chen and Kaltsoyannis, J. Phys. Chem. C 126, 11426, 2022; Lukens et al., Chemical Science, 2023; and Itoh et al., Journal of Luminescence, 2009).", "r²SCAN+U can choose the wrong magnetic order, or give one to a crystal that really has none."], "caution": "The crystal's structure or ground state is in some doubt; see the notes after the results.", "values": {"filled_shells": {"Ce 5d": {"electrons_per_atom": 1.2, "centre_eV": -4.72, "lower_mark_eV": -5.5, "upper_mark_eV": -3.7}, "Ce 4f": {"electrons_per_atom": 1.2, "centre_eV": -0.49, "lower_mark_eV": -3.8, "upper_mark_eV": -0.1}, "O 2p": {"electrons_per_atom": 4.7, "centre_eV": -4.17, "lower_mark_eV": -5.2, "upper_mark_eV": -3.3}, "Br 4p": {"electrons_per_atom": 5.4, "centre_eV": -4.84, "lower_mark_eV": -5.6, "upper_mark_eV": -3.8}}, "shares_within_0.3_eV_of_the_valence_band_top_percent": {"Ce 4f": 98, "Ce 5d": 1, "O 2p": 1}, "shares_within_0.3_eV_of_the_conduction_band_bottom_percent": {"Ce 4f": 64, "Ce 5d": 17, "O 2p": 1, "the rest": 17}, "shares_of_the_highest_filled_state_percent": {"Ce 4f": 96, "O 2p": 2, "Ce 5d": 2}, "shares_of_the_lowest_empty_state_percent": {"Ce 4f": 45, "Ce 5d": 2, "the rest": 52}, "other_spins_edge_below_the_valence_band_top_eV": 3.01, "other_spins_edge_above_the_conduction_band_bottom_eV": 0.28, "top_and_bottom_have_opposite_spins": false}, "structure": {"cell": {"a": 4.249, "b": 12.393, "c": 12.26}, "sites": [["Ce", "4c", 0, 0.3795, 0.25], ["Ce", "8f", 0, 0.3205, 0.6017], ["O", "4c", 0, 0.5641, 0.25], ["O", "4c", 0, 0.8017, 0.25], ["O", "8f", 0, 0.2664, 0.0903], ["Br", "4a", 0, 0, 0]], "relaxed_in": "r²SCAN+U (U = 1 eV on Ce)", "starting_structure": "a guess, made by putting other elements into another crystal's structure, and relaxing or resizing it with learned potentials"}, "ground_state": {"method": "r²SCAN+U", "program": "dft", "energy_above_hull_meV_per_atom": 0, "magnetic_order": "ferromagnetic", "kind_of_order_is_decided_in_this_method": false}, "notes_on_the_results": {"notes": ["The remaining notes are on the crystal's structure and ground state.", "The magnetic order is undecided, since the lowest states are too close to rank with confidence.", "The gap depends on the order: in r²SCAN+U and on the same k-points, another state, with opposed spins and no net moment, has a gap that is 0.10 eV wider.", "The electrons with a U may settle in several states, and this is the lowest that a search found in this cell."]}, "run_times": {"this_property": ["r²SCAN+U single point with density of states (16 atoms, 108 k-points, 980-point k-mesh for the density of states, spin-polarised): 2.0 min on 16 vCPUs (Intel Xeon)."]}}